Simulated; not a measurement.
{"material": "NbNi₃ on GaN(10-10)", "family": "contacts to nitride semiconductors", "design": {"semiconductor": "GaN", "face": "(10-10)", "contact": "NbNi3"}, "name": "NbNi₃ on GaN(10-10)", "semiconductor": "GaN", "semiconductor_face": "(10-10)", "contact": "NbNi3", "contact_structure": "relaxed from COD 1522733", "contact_space_group": "Pmmn", "spin": "none, so any magnetic order is left out", "terminating_element": null, "segregated_element": null, "method": "Periodic cells of alternating semiconductor and contact, each with two interfaces and its own orientation of the contact, which takes the strain. The learned potential PET-MAD chose each cell's endings and arrangement. Our DFT code then relaxed all but the semiconductor's middle in r²SCAN (PAW, 480 eV). A barrier joins r²SCAN's Fermi level to the bulk's HSE06 band edges through the electrostatic potential in that middle, with spin–orbit coupling in the valence edge. It and the interface energy are means of the cell's two interfaces. The interface energy is against the bulk semiconductor and the strained contact, whose strain energy is the learned potential's, at the chemical potentials given, which are in the middle of any range that is left free, and against the pure element for any added atoms. That with no reservoir has each cell at the potentials that favour it least, of those that the two crystals allow. A relaxation has settled once its forces are under 0.12 eV/Å and the next step promises under 0.03 eV, or once they are under 0.35 eV/Å and two steps have gained under 0.03 eV.", "check_against_measurements": {"summary": "This method failed its comparison with measurements on such contacts. Against published electron barriers of 13 contacts on GaN and AlN, it was 1.16 eV off (root mean square), though studies of n-type and p-type layers differ by more than that among themselves. Within one study, the difference between two contacts was 1.00 eV off, which is worse than the 0.42 eV of predicting none. AlGaN₂, BN, most compounds and interface energies are unchecked. That comparison came before the search was made to favour stoichiometric faces, and a rerun of most of its cases was still worse than predicting none. The calculated gaps of GaN and AlN are 3.15 and 5.61 eV, against a measured 3.43 (Liu et al., MRS Proceedings) and 6.02 (Physical Review B 82, 075208, 2010). So these values are this method's, and aren't known to be a real contact's.", "properties": {}}, "notes": ["with one cell, the barrier is that of the arrangement found, and another search could give a different one", "every interface is clean and at 0 K; the search lets the outer 3 to 4 Å of each crystal mix, which for a reactive metal can take up most or all of the contact, as that may be only 11 Å thick", "the search is short and can miss the lowest arrangement, and the barriers have no image lowering or band bending", "the k-mesh is shifted to leave out the zone's centre, so states at a band's very edge aren't sampled; a negative barrier means that the Fermi level lies in the band, and its size is rough", "VASP supplied the band edges' small steps from the k-mesh to the true extrema, and the spin–orbit shift", "in choosing the cells, any more or less N than a stoichiometric face has was priced at whichever end of the semiconductor's range of chemical potentials favours it least"], "electron_barrier_eV": 0.8, "hole_barrier_eV": 2.36, "hse06_band_gap_eV": 3.15, "interface_energy_J_per_m2": 1.03, "interface_energy_with_no_reservoir_J_per_m2": 1.21, "values_are": "means over the cells", "cells_without_a_result": 0, "barrier_standard_error_eV": 0.27, "barrier_standard_error_is": "from the 0.27 eV by which such a contact's cells usually scatter", "chemical_potentials_against_the_elements_eV": {"Ga": -0.65, "N": -0.65, "Nb": -0.56, "Ni": -0.19}, "cells": [{"contact_face": "(101)", "contact_strains_percent": [3.3, 2.6], "area_angstrom2": 33.1, "formula": "Ga36N36Nb10Ni26", "electron_barrier_eV": 0.8, "hole_barrier_eV": 2.36, "interface_energy_J_per_m2": 1.03, "k_mesh": [6, 4, 1], "largest_force_eV_per_angstrom": 0.058, "relaxation_settled": true, "thickest_mixed_layer_angstrom": 0.0, "contact_atoms": 36, "contact_atoms_over_3.6_angstrom_from_the_semiconductors": 22, "structure_from_the_learned_potential": {"lattice_angstrom": [[0.0, 5.194, 0.0], [-6.377, 0.0, 0.0], [-0.662, 0.012, 38.869]], "species": ["Ni", "Nb", "Ni", "Ni", "Ni", "Ni", "Ni", "Ni", "Nb", "Nb", "Ga", "N", "Ga", "N", "N", "Ga", "N", "Ga", "Ga", "N", "N", "Ga", "N", "N", "Ga", "Ga", "N", "N", "Ga", "Ga", "Ga", "N", "Ga", "N", "Ga", "N", "Ga", "N", "Ga", "N", "Ga", "N", "Ga", "N", "Ga", "N", "Ga", "N", "Ga", "N", "Ga", "N", "Ga", "N", "Ga", "N", "Ga", "N", "Ga", "N", "Ga", "N", "Ga", "Ga", "N", "N", "Ga", "Ga", "N", "N", "Ga", "N", "N", "Ga", "Ga", "N", "Ga", "N", "N", "Ga", "N", "Ga", "Nb", "Nb", "Ni", "Ni", "Ni", "Ni", "Ni", "Ni", "Nb", "Ni", "Ni", "Nb", "Ni", "Ni", "Ni", "Ni", "Nb", "Ni", "Ni", "Nb", "Ni", "Ni", "Ni", "Ni", "Nb", "Ni"], "cartesian_positions_angstrom": [[-3.268, 3.102, -16.284], [-3.345, 0.51, -16.248], [-1.332, 4.442, -15.212], [-1.325, 1.749, -15.183], [-4.854, 4.356, -14.755], [-4.864, 1.829, -14.749], [-2.963, 3.107, -13.815], [-0.216, 3.144, -13.622], [-0.019, 0.491, -13.157], [-3.172, 0.442, -13.113], [-4.767, 2.833, -12.158], [-4.76, 0.616, -11.938], [-1.652, 2.711, -11.91], [-1.608, 0.62, -11.873], [-4.776, 3.227, -10.183], [-4.779, 5.175, -10.082], [-1.602, 3.23, -10.071], [-1.594, 5.175, -10.037], [-6.354, 2.582, -9.21], [-6.365, 0.629, -9.188], [-3.198, 0.63, -9.179], [-3.214, 2.581, -9.193], [-6.37, 3.228, -7.377], [-3.197, 3.229, -7.366], [-6.372, 5.184, -7.332], [-3.193, 5.184, -7.327], [-1.593, 0.635, -6.441], [-4.784, 0.636, -6.431], [-1.592, 2.593, -6.443], [-4.785, 2.592, -6.428], [-4.783, -0.001, -4.585], [-4.784, 3.238, -4.603], [-1.594, -0.001, -4.59], [-1.594, 3.236, -4.611], [0.0, 2.599, -3.682], [0.0, 0.642, -3.682], [-3.188, 2.599, -3.682], [-3.188, 0.642, -3.682], [-3.188, 0.002, -1.841], [-3.188, 3.239, -1.841], [0.0, 0.002, -1.841], [0.0, 3.239, -1.841], [-4.783, 2.599, -0.92], [-4.783, 0.642, -0.92], [-1.594, 2.599, -0.92], [-1.594, 0.642, -0.92], [-1.594, 0.002, 0.92], [-1.594, 3.239, 0.92], [-4.783, 0.002, 0.92], [-4.783, 3.239, 0.92], [-3.188, 2.599, 1.841], [-3.188, 0.642, 1.841], [0.0, 2.599, 1.841], [0.0, 0.642, 1.841], [0.0, 0.002, 3.682], [0.0, 3.239, 3.682], [-3.188, 0.002, 3.682], [-3.188, 3.239, 3.682], [-1.594, 2.599, 4.591], [-1.595, 0.642, 4.611], [-4.782, 2.598, 4.586], [-4.782, 0.643, 4.602], [-4.78, 5.196, 6.428], [-1.596, 5.196, 6.443], [-4.782, 3.24, 6.43], [-1.596, 3.239, 6.44], [-6.372, 2.596, 7.328], [-3.193, 2.596, 7.332], [-6.369, 0.641, 7.365], [-3.196, 0.64, 7.376], [-6.352, 5.192, 9.192], [-6.367, 3.24, 9.179], [-3.199, 3.239, 9.186], [-3.211, 5.192, 9.21], [-1.593, 2.594, 10.037], [-1.586, 0.649, 10.071], [-4.785, 2.593, 10.082], [-4.79, 0.646, 10.181], [-1.584, 3.232, 11.873], [-1.541, 0.134, 11.909], [-4.807, 3.236, 11.934], [-4.801, 0.25, 12.151], [-0.015, 3.055, 13.11], [-3.17, 3.1, 13.155], [-2.981, 0.56, 13.618], [-0.232, 0.526, 13.815], [-4.711, 4.44, 14.749], [-4.721, 1.773, 14.754], [-1.878, 4.362, 15.182], [-1.87, 1.859, 15.209], [-6.237, 3.12, 16.245], [-6.308, 0.518, 16.281], [-3.521, 3.112, 16.542], [-3.625, 0.516, 16.729], [-1.573, 4.424, 17.679], [-1.572, 1.81, 17.686], [-5.301, 4.438, 18.21], [-5.301, 1.795, 18.209], [-3.216, 3.117, 19.136], [-3.286, 0.52, 19.254], [-0.574, 3.116, 19.612], [-0.649, 0.519, 19.732], [-4.937, 4.39, 20.657], [-4.938, 1.841, 20.656], [-2.29, 4.407, 21.181], [-2.289, 1.826, 21.188], [-0.239, 3.112, 22.139], [-0.344, 0.514, 22.327]]}, "structure_relaxed_in_r2scan": {"lattice_angstrom": [[0.0, 5.194, 0.0], [-6.377, 0.0, 0.0], [-0.653, -0.02, 38.812]], "species": ["Ni", "Nb", "Ni", "Ni", "Ni", "Ni", "Ni", "Ni", "Nb", "Nb", "Ga", "N", "Ga", "N", "N", "Ga", "N", "Ga", "Ga", "N", "N", "Ga", "N", "N", "Ga", "Ga", "N", "N", "Ga", "Ga", "Ga", "N", "Ga", "N", "Ga", "N", "Ga", "N", "Ga", "N", "Ga", "N", "Ga", "N", "Ga", "N", "Ga", "N", "Ga", "N", "Ga", "N", "Ga", "N", "Ga", "N", "Ga", "N", "Ga", "N", "Ga", "N", "Ga", "Ga", "N", "N", "Ga", "Ga", "N", "N", "Ga", "N", "N", "Ga", "Ga", "N", "Ga", "N", "N", "Ga", "N", "Ga", "Nb", "Nb", "Ni", "Ni", "Ni", "Ni", "Ni", "Ni", "Nb", "Ni", "Ni", "Nb", "Ni", "Ni", "Ni", "Ni", "Nb", "Ni", "Ni", "Nb", "Ni", "Ni", "Ni", "Ni", "Nb", "Ni"], "cartesian_positions_angstrom": [[-3.244, 3.16, -16.249], [-3.338, 0.569, -16.225], [-1.324, 4.468, -15.208], [-1.32, 1.815, -15.16], [-4.836, 4.396, -14.739], [-4.826, 1.891, -14.711], [-2.947, 3.165, -13.79], [-0.207, 3.201, -13.58], [-0.026, 0.531, -13.215], [-3.181, 0.428, -13.072], [-4.755, 2.82, -12.156], [-4.762, 0.635, -11.917], [-1.645, 2.715, -11.913], [-1.6, 0.658, -11.861], [-4.775, 3.233, -10.169], [-4.783, 5.176, -10.092], [-1.605, 3.239, -10.058], [-1.596, 5.178, -10.054], [-6.355, 2.59, -9.226], [-6.369, 0.637, -9.182], [-3.199, 0.637, -9.173], [-3.215, 2.589, -9.202], [-6.37, 3.23, -7.369], [-3.198, 3.232, -7.354], [-6.373, 5.186, -7.346], [-3.194, 5.186, -7.341], [-1.594, 0.637, -6.436], [-4.785, 0.638, -6.427], [-1.593, 2.594, -6.451], [-4.786, 2.593, -6.435], [-4.783, -0.002, -4.594], [-4.784, 3.238, -4.595], [-1.594, -0.001, -4.599], [-1.594, 3.236, -4.604], [0.0, 2.599, -3.682], [0.0, 0.642, -3.682], [-3.188, 2.599, -3.682], [-3.188, 0.642, -3.682], [-3.188, 0.002, -1.841], [-3.188, 3.239, -1.841], [0.0, 0.002, -1.841], [0.0, 3.239, -1.841], [-4.783, 2.599, -0.92], [-4.783, 0.642, -0.92], [-1.594, 2.599, -0.92], [-1.594, 0.642, -0.92], [-1.594, 0.002, 0.92], [-1.594, 3.239, 0.92], [-4.783, 0.002, 0.92], [-4.783, 3.239, 0.92], [-3.188, 2.599, 1.841], [-3.188, 0.642, 1.841], [0.0, 2.599, 1.841], [0.0, 0.642, 1.841], [0.0, 0.002, 3.682], [0.0, 3.239, 3.682], [-3.188, 0.002, 3.682], [-3.188, 3.239, 3.682], [-1.595, 2.596, 4.599], [-1.595, 0.639, 4.606], [-4.782, 2.595, 4.594], [-4.782, 0.64, 4.596], [-4.781, 5.19, 6.437], [-1.597, 5.19, 6.452], [-4.782, 3.234, 6.428], [-1.596, 3.233, 6.438], [-6.373, 2.588, 7.343], [-3.194, 2.588, 7.348], [-6.369, 0.634, 7.357], [-3.197, 0.632, 7.371], [-6.353, 5.184, 9.205], [-6.369, 3.232, 9.176], [-3.199, 3.232, 9.185], [-3.213, 5.184, 9.229], [-1.595, 2.579, 10.057], [-1.586, 0.639, 10.063], [-4.784, 2.576, 10.096], [-4.793, 0.633, 10.174], [-1.592, 3.25, 11.866], [-1.548, 0.114, 11.918], [-4.807, 3.227, 11.922], [-4.815, 0.22, 12.161], [-0.011, 3.022, 13.077], [-3.166, 3.12, 13.221], [-2.987, 0.595, 13.585], [-0.247, 0.561, 13.796], [-4.744, 4.478, 14.718], [-4.734, 1.789, 14.744], [-1.877, 4.402, 15.168], [-1.873, 1.861, 15.216], [-6.235, 3.152, 16.231], [-6.329, 0.549, 16.255], [-3.529, 3.142, 16.531], [-3.626, 0.541, 16.718], [-1.573, 4.458, 17.664], [-1.571, 1.838, 17.677], [-5.297, 4.454, 18.187], [-5.293, 1.832, 18.187], [-3.213, 3.142, 19.11], [-3.288, 0.545, 19.25], [-0.563, 3.143, 19.572], [-0.638, 0.545, 19.71], [-4.935, 4.424, 20.632], [-4.931, 1.853, 20.633], [-2.278, 4.432, 21.143], [-2.277, 1.858, 21.156], [-0.225, 3.131, 22.103], [-0.321, 0.537, 22.291]]}}], "notes_on_the_results": {"notes": ["the search could add or remove atoms at the chemical potentials given, as if from a reservoir, and the interface energy includes what that gained; had the two crystals been their only source, with pure elements left over, the same cells would give 1.21 J/m², or less if those elements reacted in turn"]}, "run_times": ["structure search with the learned potential PET-MAD, 4 runs (108 to 212 atoms): 663 to 1,251 s each on 16 vCPUs (AMD EPYC, Intel Xeon).", "r²SCAN relaxation in our DFT code (108 atoms): 163 s on 16 vCPUs (AMD EPYC).", "r²SCAN single point in our DFT code (108 atoms): 309 s on 16 vCPUs (AMD EPYC)."]}